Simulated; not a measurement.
{"formula": "Ag2TiGeO5", "space_group": "Cmc2_1", "property": "effective masses", "method": {"name": "r²SCAN without spin–orbit coupling or phonons, as the bare bands' conductivity masses, averaged over each edge's carriers at 300 K", "program": "The DFT code and BoltzTraP2 26.3.1"}, "notes": ["A carrier's mass is the harmonic mean over directions.", "The distance to the next band is the least at one k-point, among the states within 0.1 eV of the edge.", "Coordinates of k are in the reciprocal axes of the conventional cell.", "The remaining notes are on the crystal's structure and ground state.", "r²SCAN puts Cu's and Ag's filled d levels too high, so such a compound's gap is typically 0.8 to 1.5 eV too narrow, and can close."], "caution": "Some of these results are doubtful; see the notes after them.", "structure": {"cell": {"a": 3.026, "b": 11.928, "c": 12.451}, "sites": [["Ag", "4a", 0, 0.1108, 0], ["Ag", "4a", 0, 0.174, 0.431], ["Ti", "4a", 0, 0.2313, 0.6923], ["Ge", "4a", 0, 0.4795, 0.2738], ["O", "4a", 0, 0.0478, 0.6963], ["O", "4a", 0, 0.2707, 0.094], ["O", "4a", 0, 0.3169, 0.2937], ["O", "4a", 0, 0.3722, 0.7326], ["O", "4a", 0, 0.4895, 0.9117]], "relaxed_in": "r²SCAN", "starting_structure": "a calculated one from the Alexandria database"}, "values": {"electron_mass_mₑ": 0.46, "electron_masses_by_direction_mₑ": {"along c": 0.38, "along a": 0.49, "along b": 0.54}, "electron_density_of_states_mass_mₑ": 0.45, "effective_density_of_conduction_states_at_300_K_per_cm3": 7.6e+18, "conduction_bottom_at": "Γ", "distance_to_the_next_conduction_band_eV": 0.98, "hole_mass_mₑ": 2.6, "hole_masses_by_direction_mₑ": {"along a": 1.1, "along b": 5.7, "along c": 17}, "hole_density_of_states_mass_mₑ": 5.0, "effective_density_of_valence_states_at_300_K_per_cm3": 2.8e+20, "valence_top_at": "Γ", "distance_to_the_next_valence_band_eV": 0.0}, "ground_state": {"method": "r²SCAN", "program": "dft", "energy_above_hull_meV_per_atom": 78, "magnetic_order": "none"}, "notes_on_the_results": {"notes": ["With spin–orbit coupling the valence top is at a point near k = (0.45, 0.99, 0), so the holes' masses may differ from these.", "The gap of these bands, 1.39 eV, is well under HSE06's with spin–orbit coupling, 2.43, so their edges may be other states than the real ones, or have other shapes."], "on_the_method": {"known_error": "These bands' gap is far from HSE06's, which our tests don't cover, and a light band's mass can then be off by a factor of two or more."}}, "run_times": {"this_property": ["r²SCAN single point with band energies, 5 runs (18 atoms, 48 k-points): from 14 s (bands at 68 k-points) to 44 s (bands at 320 k-points) on 16 vCPUs (AMD EPYC), summing to 2.7 min.", "r²SCAN single point with band energies (18 atoms, 48 k-points, bands at 25 k-points): 37 s on 4 vCPUs (Intel Xeon).", "BoltzTraP2, band interpolation and Boltzmann transport (18 atoms, 5 bands, 557 irreducible k-points): 25 s on 4 vCPUs (AMD EPYC).", "Together these used 48 vCPU-minutes."]}}